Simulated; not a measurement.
{"property": "how strain changes a hop's barrier", "host": "wurtzite GaN", "formula": "GaN", "defect": "As on a site of N paired with a vacancy of N", "symbol": "As_N–v_N", "method": "Plane-wave PAW DFT, in a supercell of 156 sites with one k-point away from Γ, Gaussian smearing of 0.01 eV and no symmetry, at 0 K and without vibrations, dispersion or spin–orbit coupling. The starts are the lowest form and the highest saddle of the lowest path for long-range travel that a search with elastic bands had found in r²SCAN, without strain and with an older build. That path keeps the vacancy within 4.5 Å of the guest. r²SCAN relaxed the atoms to 0.005 eV/Å without strain, and to 0.01 at each strain of the series. The saddle, to twice those forces, came from a minimum-mode search that tested its curvature and order once but not its ends, and was mostly followed by relaxations across that mode and our own Newton steps along it. HSE06 and PBEsol each moved the atoms again, without strain. Each method has its own lattice and elastic constants, and its cutoff's middle is 570 eV in r²SCAN, 510 eV in HSE06 and 510 eV in PBEsol. Each relaxed cell was searched for lower electronic states. A strained one starts from the unstrained structure and magnetic order, so another form may come lower under strain. Dipoles come from the stress less the perfect supercell's, averaged over the defect's own symmetry. Charged formation energies have Kumagai and Oba's correction, with r²SCAN's static permittivity and its slope in the strain. Their dipoles take the band edge's own slope, in place of the program's estimated offset. A barrier is a plain difference of energies.", "known_error": "This kind missed its check against measurements. The main methods missed five measured migration volumes, all small, by 93% of their mean size on average. Only one was in a host with a gap, germanium, where r²SCAN has the right sign but over twice the size. No saddle's anisotropy was checked. A migration volume can depend on the supercell's size, mostly in oxides and Ge. In r²SCAN a larger supercell changed 13 of 77 migration volumes by over 10% and 0.5 Å³, with a median of 19% among those. Ten of them were among the 32 in oxides, and two among the five in Ge.", "definitions": "Strain and stress are positive in tension. The conventional cell's a lies along x and its b in the plane of x and y, and tensors are listed as xx, yy, zz, yz, xz and xy. The elastic dipole is minus the formation energy's slope in the strain, with the atoms' chemical potentials fixed. The relaxation volume is that energy's slope in the pressure, where 1 Å³ is 6.24 meV/GPa. It's the crystal's change of volume at a fixed number of sites. An atom's listed neighbours are only its nearest, and may leave out bonds that are over about a tenth longer. So these volumes and the series leave out the new site that a vacancy's atom may take elsewhere, which its formation volume and enthalpy would include. A charged defect's values depend on where its electrons go, and have the Fermi level tied to the valence band's top unless they name the conduction band. Where a strain splits either edge, dipoles and slopes take its mean. The barrier is the saddle's energy over the lowest form's, which needn't lie beside it, and leaves out the defect's formation. The migration dipole is the saddle's less the mean over the lowest form's orientations, and a positive migration volume means that pressure raises the barrier. Under biaxial strain the crystal is a film on the named plane with a free face, and under uniaxial stress a bar along the named direction with free sides, both by linear elasticity. Slopes are for the printed orientation under each equivalent plane or direction. The series takes at each sign the one that lowers the energy most, as if the defect could turn, and does so for the form and the saddle separately, so it gives the easiest copy of this hop, which needn't be enough for long-range travel. The barrier's slopes hold only while a strain splits the lowest form's orientations by less than kT.", "notes": ["Another form lay within 0.15 eV of the lowest, and could fall below it under strain.", "Another path's top lay within 0.15 eV of this saddle, and could come lower under strain.", "This charge needn't be the stable one at a given Fermi level."], "host_crystal": {"space_group": "P6_3mc", "a_b_c_Å": {"r²SCAN": [3.184, 3.184, 5.184], "HSE06": [3.185, 3.185, 5.178], "PBEsol": [3.183, 3.183, 5.185]}, "volume_per_atom_Å3": {"r²SCAN": 11.38, "HSE06": 11.37, "PBEsol": 11.37}, "bulk_modulus_GPa": {"r²SCAN": 196, "HSE06": 199, "PBEsol": 189}, "elastic_constants_in_r²SCAN_GPa": {"C11": 362, "C12": 133, "C13": 94, "C33": 400, "C44": 98, "C66": 115}, "band_gap_eV": {"r²SCAN": 2.37, "HSE06": 3.22, "PBEsol": 1.89}, "gap_under_pressure_meV_per_GPa": {"r²SCAN": 35.7, "HSE06": 38.6, "PBEsol": 34.9}}, "lowest_form": {"charge": 1, "net_spin_μB": 0, "structure_in_r²SCAN": {"point_group_within_0.1_Å": "1", "in_words": "One As has 4 Ga at 2.26 to 2.29 Å, and lies on a site of N, which in the perfect crystal has 4 neighbours at a mean 1.95 Å. A site of N, which in the perfect crystal has 4 neighbours at a mean 1.95 Å, is empty, with 1 Ga at 1.70 Å, 1 Ga at 1.93 Å and 2 Ga at 2.10 to 2.15 Å from its middle. The host's other largest moves are Ga by 0.47 Å and Ga by 0.33 Å.", "nearest_atoms_Å": ["As -1.52 -0.01 -0.01", "Ga 0.38 -1.02 0.73", "Ga 3.08 -0.93 0.66", "Ga 1.51 1.99 0.72", "Ga 1.51 -0.01 -2.14", "Ga -1.67 2.11 0.75", "Ga -1.67 0.02 -2.27", "Ga -3.43 -1.04 0.74"]}, "Bader_charges_and_volumes_in_r²SCAN": "As -0.98 e and 22.2 Å³; the perfect host's Ga +1.67 e and 9.2 Å³; the perfect host's N -1.67 e and 13.6 Å³", "elastic_dipole_eV": {"r²SCAN": [16.0, 21.7, 20.9, 0.7, 1.1, -1.5], "HSE06": [16.4, 21.9, 21.3, 0.7, 1.1, -1.5], "PBEsol": [15.1, 20.1, 19.0, 0.6, 1.1, -1.5]}, "relaxation_volume_Å3": {"r²SCAN": 16.0, "HSE06": 16.0, "PBEsol": 15.3}, "relaxation_volume_with_the_Fermi_level_at_the_conduction_band_Å3": {"r²SCAN": 21.7, "HSE06": 22.2, "PBEsol": 20.9}}, "saddle": {"charge": 1, "net_spin_μB": 0, "structure_in_r²SCAN": {"point_group_within_0.1_Å": "1", "in_words": "One As has 4 Ga at 2.27 to 2.31 Å, and lies 0.17 Å from a site of N, which in the perfect crystal has 4 neighbours at a mean 1.95 Å. One N lies between the sites, with 2 Ga at 1.79 to 1.91 Å. A site of N, which in the perfect crystal has 4 neighbours at a mean 1.95 Å, is empty, with 2 Ga at 1.81 to 1.90 Å and 2 Ga at 2.13 to 2.23 Å from its middle. A site of N, which in the perfect crystal has 4 neighbours at a mean 1.95 Å, is empty, with 4 Ga at 1.92 to 2.11 Å from its middle. The host's other largest moves are Ga by 0.45 Å, Ga by 0.35 Å, Ga by 0.32 Å and Ga by 0.31 Å.", "nearest_atoms_Å": ["N 0.97 0.26 -0.03", "As -2.33 -0.70 0.86", "Ga 0.66 -0.94 -1.33", "Ga -0.53 -1.80 1.67", "Ga 2.23 -1.59 1.51", "Ga 0.69 1.34 1.51", "Ga 2.23 1.94 -0.91", "Ga -0.91 2.06 -1.01", "Ga 0.67 1.16 -3.75", "Ga -2.50 -0.71 -1.40", "Ga -2.49 1.43 1.63", "Ga -4.25 -1.73 1.61"]}, "Bader_charges_and_volumes_in_r²SCAN": "As -0.97 e and 22.2 Å³; N -1.48 e and 13.9 Å³", "elastic_dipole_eV": {"r²SCAN": [17.0, 31.7, 25.5, 7.1, 1.7, -0.9], "HSE06": [17.7, 32.2, 26.4, 7.3, 1.6, -0.9], "PBEsol": [15.8, 29.5, 23.8, 6.9, 1.7, -0.8]}, "relaxation_volume_Å3": {"r²SCAN": 20.2, "HSE06": 20.5, "PBEsol": 19.6}, "relaxation_volume_with_the_Fermi_level_at_the_conduction_band_Å3": {"r²SCAN": 25.9, "HSE06": 26.7, "PBEsol": 25.1}}, "hop": {"largest_moves_between_its_ends": "N by (0.1, -1.8, 2.6) Å", "barrier_eV": {"r²SCAN": 4.4, "HSE06": 4.59, "PBEsol": 4.05}, "migration_dipole_eV": {"r²SCAN": [-1.9, 12.8, 4.6, 7.1, 1.7, -0.9], "HSE06": [-1.4, 13.0, 5.0, 7.3, 1.6, -0.9], "PBEsol": [-1.7, 11.9, 4.8, 6.9, 1.7, -0.8]}, "migration_volume_Å3": {"r²SCAN": 4.2, "HSE06": 4.5, "PBEsol": 4.2}, "slopes_of_the_barrier": {"meV_per_%_of_biaxial_strain": {"(0 0 1)": {"r²SCAN": -88, "HSE06": -92, "PBEsol": -79}}, "meV_per_%_of_strain_under_uniaxial_stress": {"[1 0 0]": {"r²SCAN": 67, "HSE06": 64, "PBEsol": 65}, "[1 1 0]": {"r²SCAN": -68, "HSE06": -68, "PBEsol": -62}, "[0 1 0]": {"r²SCAN": -89, "HSE06": -90, "PBEsol": -81}}}, "classical_rates_with_an_assumed_prefactor_of_1e13_per_s": {"at_400_°C": {"log10_of_hops_per_s": {"r²SCAN": -20.0, "HSE06": -21.4, "PBEsol": -17.3}, "factor_at_1_GPa_of_pressure": {"r²SCAN": 0.63, "HSE06": 0.62, "PBEsol": 0.63}, "range_of_the_methods_in_decades": 4.0}, "at_1000_°C": {"log10_of_hops_per_s": {"r²SCAN": -4.4, "HSE06": -5.2, "PBEsol": -3.0}, "factor_at_1_GPa_of_pressure": {"r²SCAN": 0.79, "HSE06": 0.78, "PBEsol": 0.79}, "range_of_the_methods_in_decades": 2.1}}}, "agreement_of_the_methods": "Each of the defect's volumes and slopes has 3 methods. Of the 9 that aren't close to zero, they agree on every sign, and their range is a median 6% of the largest size.", "series_in_r²SCAN": {"hydrostatic_pressure": {"volume_change_%": [-1.5, 0.0, 1.5], "pressure_GPa": [3.05, 0.0, -2.84], "lowest_form": {"mean_distance_from_As_to_its_4_nearest_Ga_Å": [2.263, 2.273, 2.283], "mean_distance_from_an_empty_site_of_N_to_its_neighbours_Å": [1.941, 1.969, 1.996]}, "saddle": {"mean_distance_from_As_to_its_4_nearest_Ga_Å": [2.267, 2.276, 2.286], "mean_distance_from_an_empty_site_of_N_to_its_neighbours_less_any_that_has_left_its_site_Å": [1.993, 2.013, 2.034]}, "barrier_eV": [4.479, 4.402, 4.323]}, "biaxial_strain_on_(0 0 1)": {"strain_%": [-2.0, -1.0, 0.0, 1.0, 2.0], "stress_GPa": [-9.67, -4.67, 0.0, 4.32, 8.31], "volume_change_per_unit_strain": 1.53, "lowest_form": {"mean_distance_from_As_to_its_4_nearest_Ga_Å": [2.254, 2.263, 2.273, 2.284, 2.295], "mean_distance_from_an_empty_site_of_N_to_its_neighbours_Å": [1.928, 1.948, 1.969, 1.991, 2.013]}, "saddle": {"mean_distance_from_As_to_its_4_nearest_Ga_Å": [2.257, 2.266, 2.276, 2.286, 2.295], "mean_distance_from_an_empty_site_of_N_to_its_neighbours_less_any_that_has_left_its_site_Å": [1.976, 1.994, 2.013, 2.034, 2.054]}, "barrier_eV": [4.518, 4.477, 4.402, 4.302, 4.181]}, "uniaxial_stress_along_[1 0 0]_unless_another_is_named": {"strain_%": [-1.0, 0.0, 1.0], "stress_GPa": [-3.1, 0.0, 2.98], "volume_change_per_unit_strain": 0.52, "lowest_form": {"direction": ["[1 0 0]", null, "[0 1 0]"], "mean_distance_from_As_to_its_4_nearest_Ga_Å": [2.27, 2.273, 2.278], "mean_distance_from_an_empty_site_of_N_to_its_neighbours_Å": [1.966, 1.969, 1.981]}, "saddle": {"direction": ["[1 0 0]", null, "[0 1 0]"], "mean_distance_from_As_to_its_4_nearest_Ga_Å": [2.273, 2.276, 2.28], "mean_distance_from_an_empty_site_of_N_to_its_neighbours_less_any_that_has_left_its_site_Å": [2.007, 2.013, 2.022]}, "barrier_eV": [4.367, 4.402, 4.347]}}, "run_times": ["r²SCAN relaxation and search for lower states of the perfect supercell, in the DFT code (156 atoms): 181 s on 8 vCPUs (AMD EPYC).", "r²SCAN relaxation and search for lower states, in the DFT code (155 atoms): 267 s on 8 vCPUs (AMD EPYC).", "r²SCAN relaxations and searches for lower states under strain of the perfect supercell, in the DFT code, 4 runs (156 atoms): 207 to 513 s each on 8 vCPUs (AMD EPYC).", "r²SCAN relaxations and searches for lower states under strain, in the DFT code (155 atoms): 1,895 s on 8 vCPUs (AMD EPYC).", "r²SCAN saddle search and search for lower states, in the DFT code (155 atoms): 2,023 s on 8 vCPUs (AMD EPYC).", "r²SCAN saddle searches and searches for lower states under strain, in the DFT code (155 atoms): 4,834 s on 8 vCPUs (AMD EPYC).", "HSE06 relaxation and search for lower states of the perfect supercell, in the DFT code (156 atoms): 30 s on one H200.", "HSE06 relaxation and search for lower states, in the DFT code (155 atoms): 32 s on one H100.", "HSE06 saddle search and search for lower states, in the DFT code (155 atoms): 37 s on one H200.", "PBEsol relaxation and search for lower states of the perfect supercell, in the DFT code (156 atoms): 77 s on 8 vCPUs (AMD EPYC).", "PBEsol relaxation and search for lower states, in the DFT code (155 atoms): 135 s on 8 vCPUs (AMD EPYC).", "PBEsol saddle search and search for lower states, in the DFT code (155 atoms): 139 s on 8 vCPUs (AMD EPYC)."]}